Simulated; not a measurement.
{"formula": "Cu10Mn2Sb4S13", "space_group": "I-42m", "property": "phonon spectrum", "method": {"name": "harmonic phonons by finite displacements in r²SCAN", "program": "Our DFT code for the forces and phonopy 4.13 for the interpolation, with our own scripts for the force constants and sums", "known_error": "In our tests of r²SCAN, 11 of 136 crystals with a measured structure had an imaginary mode, and in 7 crystals whose lowest mode was at 20i to 73i cm⁻¹, VASP's lay within 9 cm⁻¹ of it."}, "notes": ["The force constants are from frozen waves at 4 distinct wavevectors, on a superlattice that is at least 17 Å across.", "The LO–TO splitting is from Born charges and ε∞ found by perturbation theory in our DFT code with PBEsol+U, on the crystal as relaxed in PBEsol+U, with a U of 3.9 eV on Mn, so the longitudinal modes and the highest frequency are less sure than the rest.", "The zone's boundary is listed only where a wave doubles the cell.", "The dispersion's lines are in the reciprocal axes of the conventional cell, and run from Γ up to the wave that doubles the primitive cell. A point with * is interpolated, which is least sure for the lowest branches, and can make a real mode imaginary. At ζ = 0 the longitudinal modes have their shift for that direction.", "A negative frequency is an imaginary one.", "Wavevectors q are in the reciprocal axes of the conventional cell.", "The values leave out spin–orbit coupling.", "The remaining notes are on the crystal's structure and ground state.", "r²SCAN can choose the wrong magnetic order, or give one to a crystal that really has none."], "caution": "Some of these results are doubtful; see the notes after them.", "structure": {"cell": {"a": 10.282, "c": 10.609}, "sites": [["Cu", "4d", 0, 0.5, 0.25], ["Cu", "8f", 0.2226, 0, 0], ["Cu", "8g", 0.2558, 0, 0.5], ["Mn", "4e", 0, 0, 0.2252], ["Sb", "8i", 0.228, 0.228, 0.2394], ["S", "2a", 0, 0, 0], ["S", "8i", 0.1218, 0.1218, 0.6281], ["S", "16j", 0.1125, 0.3642, 0.8836]], "relaxed_in": "r²SCAN", "starting_structure": "a calculated one from the Materials Project"}, "values": {"has_imaginary_modes": true, "most_imaginary_frequency_cm-1": -42, "most_imaginary_at": "q = (0, 0, 1)", "highest_frequency_cm-1": 379, "optical_frequencies_at_gamma_cm-1": [-41, -41, -19, 18, 18, 36, 49, 49, 54, 54, 54, 55, 62, 66, 71, 71, 73, 78, 78, 80, 83, 83, 83, 85, 85, 87, 88, 93, 93, 106, 106, 107, 110, 139, 139, 139, 140, 142, 142, 156, 158, 158, 158, 158, 178, 227, 243, 243, 244, 248, 252, 252, 260, 263, 265, 265, 266, 276, 276, 282, 284, 284, 289, 289, 295, 299, 300, 300, 302, 308, 310, 313, 317, 317, 327, 332, 338, 338, 342, 349, 361, 361, 372, 374], "frequencies_at_zone_boundary_cm-1": {"q = (0, 0, 1)": [-42, -42, -20, -4, -4, 18, 52, 53, 53, 58, 58, 58, 58, 58, 63, 63, 63, 64, 64, 68, 68, 70, 70, 73, 74, 80, 89, 90, 93, 93, 95, 99, 104, 104, 108, 110, 136, 136, 138, 147, 148, 148, 150, 152, 155, 155, 156, 181, 239, 239, 244, 248, 250, 250, 250, 254, 260, 264, 264, 264, 272, 277, 277, 278, 278, 293, 293, 297, 299, 301, 302, 305, 305, 313, 315, 322, 322, 331, 336, 340, 340, 340, 346, 361, 361, 368, 379], "q = (1/2, 1/2, 0)": [-41, -40, -20, 8, 13, 27, 37, 40, 40, 46, 49, 55, 56, 61, 61, 62, 66, 67, 71, 72, 75, 78, 79, 80, 83, 85, 85, 87, 88, 91, 92, 103, 103, 104, 106, 112, 125, 132, 137, 144, 145, 150, 150, 157, 157, 158, 160, 179, 235, 236, 246, 250, 250, 251, 251, 258, 261, 262, 262, 264, 278, 278, 281, 282, 290, 291, 292, 293, 296, 298, 300, 306, 307, 308, 313, 318, 322, 328, 333, 339, 342, 344, 349, 356, 365, 371, 375], "q = (1/2, 0, 1/2)": [-38, -38, -23, -4, 12, 28, 37, 37, 42, 42, 51, 54, 59, 59, 62, 64, 67, 70, 71, 71, 73, 77, 77, 81, 81, 84, 85, 86, 88, 92, 92, 103, 104, 105, 112, 112, 125, 131, 137, 143, 148, 148, 152, 154, 157, 159, 160, 178, 235, 237, 241, 248, 253, 254, 254, 258, 261, 262, 262, 264, 277, 278, 282, 284, 287, 289, 290, 293, 293, 296, 302, 304, 307, 308, 319, 320, 325, 328, 333, 340, 341, 341, 347, 359, 362, 374, 375]}, "dispersion_cm-1": {"(ζ, 0, 0)": {"ζ = 0": [-41, -32, -19, 0, 0, 0, 18, 18, 36, 49, 49, 54, 54, 54, 55, 62, 66, 71, 71, 73, 78, 78, 80, 83, 83, 83, 85, 85, 87, 88, 93, 93, 106, 106, 107, 110, 139, 139, 139, 140, 142, 142, 156, 158, 158, 158, 158, 178, 227, 243, 244, 248, 248, 252, 252, 260, 263, 265, 266, 266, 276, 277, 282, 284, 285, 289, 290, 295, 299, 300, 300, 302, 308, 310, 313, 317, 320, 327, 332, 338, 342, 344, 349, 361, 361, 372, 374], "ζ = 1/2*": [-41, -36, -24, -5, 8, 25, 39, 41, 41, 47, 49, 54, 60, 61, 63, 65, 66, 68, 70, 71, 73, 75, 76, 81, 81, 82, 82, 87, 88, 90, 93, 101, 104, 104, 108, 111, 130, 137, 138, 143, 146, 146, 153, 154, 157, 159, 159, 180, 232, 240, 245, 247, 249, 251, 252, 259, 260, 263, 264, 265, 277, 278, 278, 283, 284, 291, 292, 293, 296, 302, 302, 303, 306, 310, 313, 321, 321, 328, 333, 339, 342, 343, 348, 359, 362, 371, 376], "ζ = 1": [-42, -42, -20, -4, -4, 18, 52, 53, 53, 58, 58, 58, 58, 58, 63, 63, 63, 64, 64, 68, 68, 70, 70, 73, 74, 80, 89, 90, 93, 93, 95, 99, 104, 104, 108, 110, 136, 136, 138, 147, 148, 148, 150, 152, 155, 155, 156, 181, 239, 239, 244, 248, 250, 250, 250, 254, 260, 264, 264, 264, 272, 277, 277, 278, 278, 293, 293, 297, 299, 301, 302, 305, 305, 313, 315, 322, 322, 331, 336, 340, 340, 340, 346, 361, 361, 368, 379]}, "(ζ, ζ, 0)": {"ζ = 0": [-41, -32, -19, 0, 0, 0, 18, 18, 36, 49, 49, 54, 54, 54, 55, 62, 66, 71, 71, 73, 78, 78, 80, 83, 83, 83, 85, 85, 87, 88, 93, 93, 106, 106, 107, 110, 139, 139, 139, 140, 142, 142, 156, 158, 158, 158, 158, 178, 227, 243, 244, 248, 248, 252, 252, 260, 263, 265, 266, 266, 276, 277, 282, 284, 285, 289, 290, 295, 299, 300, 300, 302, 308, 310, 313, 317, 320, 327, 332, 338, 342, 344, 349, 361, 361, 372, 374], "ζ = 1/4*": [-41, -35, -22, 11, 15, 24, 30, 32, 43, 46, 50, 50, 55, 56, 61, 64, 66, 68, 70, 73, 73, 76, 79, 81, 82, 83, 84, 86, 86, 89, 97, 100, 104, 105, 105, 110, 134, 136, 139, 142, 144, 144, 155, 155, 157, 159, 159, 179, 229, 241, 245, 248, 249, 251, 253, 259, 262, 264, 264, 265, 277, 278, 281, 284, 288, 290, 291, 291, 298, 299, 301, 305, 307, 308, 313, 318, 321, 328, 332, 338, 342, 344, 349, 358, 363, 373, 374], "ζ = 1/2": [-41, -40, -20, 8, 13, 27, 37, 40, 40, 46, 49, 55, 56, 61, 61, 62, 66, 67, 71, 72, 75, 78, 79, 80, 83, 85, 85, 87, 88, 91, 92, 103, 103, 104, 106, 112, 125, 132, 137, 144, 145, 150, 150, 157, 157, 158, 160, 179, 235, 236, 246, 250, 250, 251, 251, 258, 261, 262, 262, 264, 278, 278, 281, 282, 290, 291, 292, 293, 296, 298, 300, 306, 307, 308, 313, 318, 322, 328, 333, 339, 342, 344, 349, 356, 365, 371, 375]}, "(0, 0, ζ)": {"ζ = 0": [-41, -41, -19, 0, 0, 0, 18, 18, 36, 49, 49, 54, 54, 54, 55, 62, 66, 71, 71, 73, 78, 78, 80, 83, 83, 83, 85, 85, 87, 88, 93, 93, 106, 106, 107, 110, 139, 139, 139, 140, 142, 142, 156, 158, 158, 158, 158, 178, 227, 243, 243, 248, 250, 252, 252, 260, 263, 265, 265, 266, 276, 276, 282, 284, 284, 289, 289, 295, 300, 300, 300, 302, 310, 312, 313, 317, 317, 327, 332, 338, 338, 343, 354, 361, 361, 372, 374], "ζ = 1/2*": [-41, -41, -20, 8, 8, 27, 37, 37, 43, 43, 45, 60, 61, 61, 62, 64, 70, 70, 70, 70, 71, 73, 73, 78, 78, 80, 84, 87, 90, 90, 96, 103, 103, 104, 110, 113, 131, 137, 137, 143, 146, 146, 152, 156, 156, 156, 159, 178, 232, 241, 241, 249, 251, 251, 253, 260, 260, 261, 264, 264, 277, 277, 282, 282, 284, 291, 291, 291, 296, 300, 303, 303, 304, 310, 319, 319, 324, 329, 334, 339, 339, 341, 350, 361, 361, 371, 377], "ζ = 1": [-42, -42, -20, -4, -4, 18, 52, 53, 53, 58, 58, 58, 58, 58, 63, 63, 63, 64, 64, 68, 68, 70, 70, 73, 74, 80, 89, 90, 93, 93, 95, 99, 104, 104, 108, 110, 136, 136, 138, 147, 148, 148, 150, 152, 155, 155, 156, 181, 239, 239, 244, 248, 250, 250, 250, 254, 260, 264, 264, 264, 272, 277, 277, 278, 278, 293, 293, 297, 299, 301, 302, 305, 305, 313, 315, 322, 322, 331, 336, 340, 340, 340, 346, 361, 361, 368, 379]}}, "density_of_states": {"bin_width_cm-1": 20, "percent_of_modes": [2, 3, 7, 12, 9, 6, 3, 9, 1, 0, 0, 2, 8, 7, 9, 6, 5, 4, 4], "percent_imaginary": 3.8}, "mean_frequency_cm-1": null, "zero_point_energy_meV_per_atom": null, "vibrational_entropy_J_per_K_mol_atoms": null, "isochoric_heat_capacity_J_per_K_mol_atoms": null}, "ground_state": {"method": "r²SCAN", "program": "our DFT code", "energy_above_hull_meV_per_atom": 47, "magnetic_order": "antiferromagnetic"}, "notes_on_the_results": {"notes": ["There are imaginary modes at 4 of the 4 wavevectors that were calculated. The lowest calculated mode is 42i cm⁻¹ at the zone-boundary point q = (0, 0, 1). It has 93% of its kinetic energy on Mn, and moves the atoms mostly perpendicular to c. Mn moves furthest. So the crystal would distort at 0 K, unless zero-point motion prevents it. Heat can make such a structure stable, which harmonic phonons can't show.", "The optical frequencies at Γ are without the shift of the longitudinal modes, which takes none above the highest.", "The sums over the modes don't count as values, since they need every mode to be real. With every imaginary mode, which is 3.8% of all, taken as a real one of the same size, the sums over the zone give a mean frequency of 181 cm⁻¹, a zero-point energy of 33.7 meV per atom, and at 298 K an entropy of 36.5 and a heat capacity of 22.9 J/(K·mol of atoms). The lowest gap in the spectrum runs from 113 to 125 cm⁻¹.", "The forces are those of its calculated antiferromagnetic order at 0 K.", "The remaining notes are on the crystal's structure and ground state.", "Without a U, the gap in r²SCAN of a compound with moments on an open d shell can be several times too narrow."]}, "run_times": {"this_property": ["Our DFT code, r²SCAN single point, 111 runs (spin-polarised): from 2.9 min (29 atoms, 128 k-points) to 17 min (58 atoms, 4×4×4 k-mesh) on 16 vCPUs (Intel Xeon), summing to 15 h.", "Our DFT code, PBEsol+U single point (29 atoms, 3×3×3 k-mesh, spin-polarised): 40 s on 4 vCPUs (Intel Xeon).", "Our DFT code, PBEsol+U single point, 2 runs (29 atoms, spin-polarised): 48 s (72 k-points) and 86 s (128 k-points) on 16 vCPUs (Intel Xeon).", "Our DFT code, PBEsol+U relaxation (29 atoms, 32 k-points, spin-polarised, 6 steps): 1.7 min on 16 vCPUs (Intel Xeon).", "Our DFT code, PBEsol+U single point with band energies, 2 runs (29 atoms, 72 k-points, spin-polarised): 71 s (bands at 15 k-points) and 5.8 min (bands at 46 k-points) on 16 vCPUs (Intel Xeon).", "Our DFT code, PBEsol+U DFPT permittivity and Born charges with their ground state (29 atoms, 72 k-points, further k-points of its own for the field's response, spin-polarised): 8.6 min on 16 vCPUs (Intel Xeon).", "phonopy, phonon spectrum and thermal properties from given force constants (29 atoms): 8 s on 4 vCPUs (AMD EPYC).", "phonopy, phonon density of states from given force constants (29 atoms): 4 s on 4 vCPUs (AMD EPYC).", "phonopy, phonon dispersion from given force constants (29 atoms): 4 s on 4 vCPUs (AMD EPYC).", "Together these used 242 vCPU-hours."]}}